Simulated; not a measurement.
{"formula": "Mo2CrGe", "space_group": "P4_2/mmc", "property": "electric field gradients and quadrupole couplings", "method": {"name": "r²SCAN", "program": "dft", "known_error": "In our tests on 74 crystals, none a known magnet or with a U, 83 quadrupole couplings lay typically 10% from the measured ones, but small ones can be far off, and in four salts with nearly degenerate d orbitals Fe's Mössbauer splittings were mostly 1.6 to 3 times too large."}, "notes": ["The gradients are for atoms at rest. Vzz is the tensor's principal value of largest size. A coupling is the size of eQVzz/h, for the isotope's tabulated quadrupole moment Q (Stone, IAEA, INDC(NDS)-0833, 2021).", "The gradients are those of the magnetic state, whose order, uneven filling of the orbitals or slight distortion can give a site a gradient or an asymmetry that the structure's symmetry forbids. Where it makes a site's atoms differ, the largest is given. An NQR line leaves out the hyperfine field of that order, which would split it.", "The remaining notes are on the crystal's structure and ground state.", "r²SCAN puts the magnetic metals Cr, Fe and Co too low in energy beside many of their compounds, so one that has been made can seem unstable, most of all where that element is among its competing phases.", "r²SCAN can give a metal moments that are too large, or that the real one lacks, and can choose the wrong order."], "caution": "Some of these results are doubtful; see the notes after them.", "values": {"sites": {"Mo": {"Vzz_1e21_V_per_m2": -4.54, "asymmetry": 0.29, "isotope": "95Mo", "quadrupole_coupling_size_MHz": 2.41, "highest_NQR_line_MHz": 0.712}, "Cr": {"Vzz_1e21_V_per_m2": 1.45, "asymmetry": 0.0, "Vzz_axis": "along c (towards a neighbouring Cr)", "isotope": "53Cr", "quadrupole_coupling_size_MHz": 5.26, "highest_NQR_line_MHz": 2.63}, "Ge": {"Vzz_1e21_V_per_m2": 4.9, "asymmetry": 0.45, "isotope": "73Ge", "quadrupole_coupling_size_MHz": 23.2, "highest_NQR_line_MHz": 3.8}}}, "structure": {"cell": {"a": 4.922, "c": 4.792}, "sites": [["Mo", "4j", 0.253, 0, 0], ["Cr", "2f", 0.5, 0.5, 0.25], ["Ge", "2c", 0, 0.5, 0]], "relaxed_in": "r²SCAN", "starting_structure": "a calculated one from the Open Quantum Materials Database"}, "ground_state": {"method": "r²SCAN", "program": "dft", "energy_above_hull_meV_per_atom": 48, "magnetic_order": "antiferromagnetic"}, "notes_on_the_results": {"notes": ["By Löwdin's projections, Cr's d orbitals hold 5.08 electrons, and dxy + dx²−y² − (dxz + dyz)/2 − dz² is 0.00, with z along the axis of Vzz. These counts move charge from anions to cations, so they compare only between sites with like neighbours, and to about 0.03 electron. A positive imbalance makes Vzz more positive, but uneven p orbitals, which aren't counted, often outweigh it.", "At Mo and Ge, a coarser mesh of k-points may change the gradient by up to a quarter, or by 0.04 × 10²¹ V/m² where it is small."]}, "run_times": {"this_property": ["r²SCAN single point with electric field gradients, 2 runs (8 atoms, spin-polarised): 55 s (1,568 k-points) and 1.8 min (3,528 k-points) on 16 vCPUs (AMD EPYC).", "r²SCAN single point (8 atoms, 768 k-points, spin-polarised): 96 s on 4 vCPUs (AMD EPYC).", "Together these used 50 vCPU-minutes."]}}